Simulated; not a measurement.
{"material": "amorphous Lu₀.₆Y₀.₄O₁.₂₉N₀.₁₄ on 4H-SiC", "family": "amorphous insulators on GaN and silicon carbide", "design": {"channel": "4H-SiC", "host": "Lu", "guest": "Y", "share": 0.4, "nitrogen": 0.1}, "what": "one periodic stack of amorphous Lu₀.₆Y₀.₄O₁.₂₉N₀.₁₄ and 4H-SiC(0001), with two interfaces", "formula": "Lu23Y15C120H24N6O60Si120", "method": "Quenched from the melt with the learned potential PET-MAD, and partly relaxed in r²SCAN with the channel's inner planes held. The barriers use this stack's line-up, HSE06 edges for the channel, and dielectric-dependent PBE0 edges for the vibrating glass. The channel is two mirrored halves, whose backs are capped with hydrogen and face each other across a gap.", "check_against_measurements": {"summary": "Barriers for holes were compared with 18 photoemission values from three groups, mostly of simple oxides on GaN. A change of insulator within one group's values was 0.63 eV off, against 1.03 eV for predicting no change, but among the metal oxides alone it was hardly better than predicting no change. Barriers for electrons failed the same check (1.6 eV off, no better than no change), and oxynitrides, the interface's own dipole and the other properties are unchecked.", "properties": {"barrier for holes": {"bar": "missed, with an error in a change of 0.63 eV, where 0.5 was allowed and predicting no change gives 1.03", "least_change_taken_as_resolved": "0.65 eV"}}, "failed": {"barrier for electrons": "an error in a change of 1.63 eV, against a bar of 0.50 and 1.60 for predicting no change"}}, "known_limit": "Against 12 measured cases on GaN and SiC, ten of this method's conduction edges were within about 0.8 eV, as often high as low. MgO's was about 3 eV too low, and that of an oxide of Al and Ti 1.5 eV too high. So a change in the barrier for electrons between insulators was no better than predicting none.", "caveats": ["By our own rule, a cell is partly crystallised if its cations' strongest Bragg peak is over half a perfect crystal's. Glassy ones have 0.15 to 0.4 of it, and some lie between.", "The hybrid's gaps of these glasses can miss those of real films by about 2 eV either way. Silica's is 9.9 eV against a measured 8.9 (Afanas'ev and Stesmans, 2000), and MgO's barriers on GaN are 2.3 eV for holes and 0.1 for electrons, against a measured 1.2 and 2.8 (Supardan and colleagues, 2019)."], "quench_ps": 13.8, "partly_crystallised": false, "strongest_bragg_peak_of_the_cations": 0.29, "barriers_ev": {"electrons": 0.56, "holes": 0.752}, "r2scan_gap_at_one_k_point_ev": 1.427, "largest_force_left_ev_angstrom": 0.035, "structure_from_learned_potential": {"lattice_angstrom": [[9.228, 5.328, 0.0], [-9.228, 5.328, 0.0], [0.0, 0.0, 44.972]], "sites_fractional": [["Si", 0.0003, 0.5002, 0.6117], ["Si", 0.1706, 0.8336, 0.6105], ["Si", 0.0062, 0.0035, 0.6078], ["Si", 0.1642, 0.3347, 0.61], ["Si", 0.3324, 0.6677, 0.6076], ["Si", 0.337, 0.169, 0.6105], ["Si", 0.498, 0.4998, 0.6101], ["Si", 0.6577, 0.8276, 0.6095], ["Si", 0.5032, 0.0037, 0.6098], ["Si", 0.6739, 0.341, 0.6119], ["Si", 0.8359, 0.6743, 0.6103], ["Si", 0.8342, 0.1641, 0.6097], ["C", 0.1647, 0.6661, 0.5956], ["C", 0.3352, 0.0015, 0.5958], ["C", 0.1713, 0.1712, 0.5953], ["C", 0.333, 0.5003, 0.5954], ["C", 0.499, 0.8363, 0.5946], ["C", 0.5026, 0.3352, 0.5962], ["C", 0.6648, 0.6657, 0.5954], ["C", 0.8319, 0.9959, 0.5958], ["C", 0.6695, 0.17, 0.5962], ["C", 0.8373, 0.5064, 0.5963], ["C", 0.0048, 0.8357, 0.5954], ["C", 0.9983, 0.3331, 0.5955], ["Si", 0.1661, 0.6663, 0.5537], ["Si", 0.3336, 0.0003, 0.5538], ["Si", 0.1679, 0.1678, 0.5535], ["Si", 0.3332, 0.5001, 0.5535], ["Si", 0.4995, 0.8336, 0.5531], ["Si", 0.5006, 0.3336, 0.5541], ["Si", 0.6663, 0.6661, 0.5537], ["Si", 0.8327, 0.9991, 0.5537], ["Si", 0.6672, 0.1676, 0.554], ["Si", 0.834, 0.5011, 0.5543], ["Si", 0.0009, 0.8331, 0.5536], ["Si", 0.9993, 0.3334, 0.5538], ["C", 0.1667, 0.5, 0.5395], ["C", 0.3333, 0.8333, 0.5395], ["C", 0.1667, 1.0, 0.5395], ["C", 0.3333, 0.3333, 0.5395], ["C", 0.5, 0.6667, 0.5395], ["C", 0.5, 0.1667, 0.5395], ["C", 0.6667, 0.5, 0.5395], ["C", 0.8333, 0.8333, 0.5395], ["C", 0.6667, 1.0, 0.5395], ["C", 0.8333, 0.3333, 0.5395], ["C", 0.0, 0.6667, 0.5395], ["C", 0.0, 0.1667, 0.5395], ["Si", 0.1667, 0.5, 0.4974], ["Si", 0.3333, 0.8333, 0.4974], ["Si", 0.1667, 1.0, 0.4974], ["Si", 0.3333, 0.3333, 0.4974], ["Si", 0.5, 0.6667, 0.4974], ["Si", 0.5, 0.1667, 0.4974], ["Si", 0.6667, 0.5, 0.4974], ["Si", 0.8333, 0.8333, 0.4974], ["Si", 0.6667, 1.0, 0.4974], ["Si", 0.8333, 0.3333, 0.4974], ["Si", 0.0, 0.6667, 0.4974], ["Si", 0.0, 0.1667, 0.4974], ["C", 0.1667, 0.6667, 0.4834], ["C", 0.3333, 0.0, 0.4834], ["C", 0.1667, 0.1667, 0.4834], ["C", 0.3333, 0.5, 0.4834], ["C", 0.5, 0.8333, 0.4834], ["C", 0.5, 0.3333, 0.4834], ["C", 0.6667, 0.6667, 0.4834], ["C", 0.8333, 0.0, 0.4834], ["C", 0.6667, 0.1667, 0.4834], ["C", 0.8333, 0.5, 0.4834], ["C", 0.0, 0.8333, 0.4834], ["C", 0.0, 0.3333, 0.4834], ["Si", 0.1667, 0.6667, 0.4414], ["Si", 0.3333, 0.0, 0.4414], ["Si", 0.1667, 0.1667, 0.4414], ["Si", 0.3333, 0.5, 0.4414], ["Si", 0.5, 0.8333, 0.4414], ["Si", 0.5, 0.3333, 0.4414], ["Si", 0.6667, 0.6667, 0.4414], ["Si", 0.8333, 0.0, 0.4414], ["Si", 0.6667, 0.1667, 0.4414], ["Si", 0.8333, 0.5, 0.4414], ["Si", 0.0, 0.8333, 0.4414], ["Si", 0.0, 0.3333, 0.4414], ["C", 1.0, 0.5, 0.4275], ["C", 0.1667, 0.8333, 0.4275], ["C", 0.0, 0.0, 0.4275], ["C", 0.1667, 0.3333, 0.4275], ["C", 0.3333, 0.6667, 0.4275], ["C", 0.3333, 0.1667, 0.4275], ["C", 0.5, 0.5, 0.4275], ["C", 0.6667, 0.8333, 0.4275], ["C", 0.5, 1.0, 0.4275], ["C", 0.6667, 0.3333, 0.4275], ["C", 0.8333, 0.6667, 0.4275], ["C", 0.8333, 0.1667, 0.4275], ["Si", 1.0, 0.5, 0.3854], ["Si", 0.1667, 0.8333, 0.3854], ["Si", 0.0, 0.0, 0.3854], ["Si", 0.1667, 0.3333, 0.3854], ["Si", 0.3333, 0.6667, 0.3854], ["Si", 0.3333, 0.1667, 0.3854], ["Si", 0.5, 0.5, 0.3854], ["Si", 0.6667, 0.8333, 0.3854], ["Si", 0.5, 1.0, 0.3854], ["Si", 0.6667, 0.3333, 0.3854], ["Si", 0.8333, 0.6667, 0.3854], ["Si", 0.8333, 0.1667, 0.3854], ["C", 0.1667, 0.6667, 0.3714], ["C", 0.3333, 0.0, 0.3714], ["C", 0.1667, 0.1667, 0.3714], ["C", 0.3333, 0.5, 0.3714], ["C", 0.5, 0.8333, 0.3714], ["C", 0.5, 0.3333, 0.3714], ["C", 0.6667, 0.6667, 0.3714], ["C", 0.8333, 0.0, 0.3714], ["C", 0.6667, 0.1667, 0.3714], ["C", 0.8333, 0.5, 0.3714], ["C", 0.0, 0.8333, 0.3714], ["C", 0.0, 0.3333, 0.3714], ["H", 0.1667, 0.6667, 0.3476], ["H", 0.3333, 0.0, 0.3476], ["H", 0.1667, 0.1667, 0.3476], ["H", 0.3333, 0.5, 0.3476], ["H", 0.5, 0.8333, 0.3476], ["H", 0.5, 0.3333, 0.3476], ["H", 0.6667, 0.6667, 0.3476], ["H", 0.8333, 0.0, 0.3476], ["H", 0.6667, 0.1667, 0.3476], ["H", 0.8333, 0.5, 0.3476], ["H", 0.0, 0.8333, 0.3476], ["H", 0.0, 0.3333, 0.3476], ["Si", 0.0008, 0.5082, 0.9999], ["Si", 0.1688, 0.8364, 0.9995], ["Si", 0.9951, 0.0048, 0.9988], ["Si", 0.1709, 0.3402, 0.9987], ["Si", 0.3337, 0.6667, 0.0007], ["Si", 0.3325, 0.168, 0.9975], ["Si", 0.5011, 0.5031, 0.0014], ["Si", 0.6624, 0.8309, 0.9996], ["Si", 0.5038, 0.0039, 0.9984], ["Si", 0.6688, 0.3402, 0.9985], ["Si", 0.8354, 0.674, 0.0011], ["Si", 0.8411, 0.1793, 0.9987], ["C", 0.1685, 0.6707, 0.0143], ["C", 0.3367, 0.004, 0.013], ["C", 0.1669, 0.1701, 0.0126], ["C", 0.3341, 0.5023, 0.0151], ["C", 0.4988, 0.8361, 0.0139], ["C", 0.4993, 0.3334, 0.0133], ["C", 0.6668, 0.6694, 0.0151], ["C", 0.8297, 0.0042, 0.0132], ["C", 0.6695, 0.1722, 0.0126], ["C", 0.8331, 0.5041, 0.0143], ["C", 0.0036, 0.8408, 0.0139], ["C", 0.0048, 0.3411, 0.0138], ["Si", 0.1669, 0.6673, 0.0559], ["Si", 0.3341, 0.0009, 0.0553], ["Si", 0.1668, 0.1671, 0.055], ["Si", 0.3336, 0.5001, 0.0563], ["Si", 0.4998, 0.8342, 0.0557], ["Si", 0.4997, 0.3332, 0.0555], ["Si", 0.6663, 0.6668, 0.0564], ["Si", 0.8326, 0.0009, 0.0553], ["Si", 0.6671, 0.1675, 0.0552], ["Si", 0.833, 0.5002, 0.0559], ["Si", 0.001, 0.8351, 0.0557], ["Si", 0.0009, 0.3345, 0.0556], ["C", 0.1667, 0.5, 0.0699], ["C", 0.3333, 0.8333, 0.0699], ["C", 0.1667, 1.0, 0.0699], ["C", 0.3333, 0.3333, 0.0699], ["C", 0.5, 0.6667, 0.0699], ["C", 0.5, 0.1667, 0.0699], ["C", 0.6667, 0.5, 0.0699], ["C", 0.8333, 0.8333, 0.0699], ["C", 0.6667, 1.0, 0.0699], ["C", 0.8333, 0.3333, 0.0699], ["C", 0.0, 0.6667, 0.0699], ["C", 0.0, 0.1667, 0.0699], ["Si", 0.1667, 0.5, 0.112], ["Si", 0.3333, 0.8333, 0.112], ["Si", 0.1667, 1.0, 0.112], ["Si", 0.3333, 0.3333, 0.112], ["Si", 0.5, 0.6667, 0.112], ["Si", 0.5, 0.1667, 0.112], ["Si", 0.6667, 0.5, 0.112], ["Si", 0.8333, 0.8333, 0.112], ["Si", 0.6667, 1.0, 0.112], ["Si", 0.8333, 0.3333, 0.112], ["Si", 0.0, 0.6667, 0.112], ["Si", 0.0, 0.1667, 0.112], ["C", 0.1667, 0.6667, 0.126], ["C", 0.3333, 0.0, 0.126], ["C", 0.1667, 0.1667, 0.126], ["C", 0.3333, 0.5, 0.126], ["C", 0.5, 0.8333, 0.126], ["C", 0.5, 0.3333, 0.126], ["C", 0.6667, 0.6667, 0.126], ["C", 0.8333, 0.0, 0.126], ["C", 0.6667, 0.1667, 0.126], ["C", 0.8333, 0.5, 0.126], ["C", 0.0, 0.8333, 0.126], ["C", 0.0, 0.3333, 0.126], ["Si", 0.1667, 0.6667, 0.168], ["Si", 0.3333, 0.0, 0.168], ["Si", 0.1667, 0.1667, 0.168], ["Si", 0.3333, 0.5, 0.168], ["Si", 0.5, 0.8333, 0.168], ["Si", 0.5, 0.3333, 0.168], ["Si", 0.6667, 0.6667, 0.168], ["Si", 0.8333, 0.0, 0.168], ["Si", 0.6667, 0.1667, 0.168], ["Si", 0.8333, 0.5, 0.168], ["Si", 0.0, 0.8333, 0.168], ["Si", 0.0, 0.3333, 0.168], ["C", 1.0, 0.5, 0.1818], ["C", 0.1667, 0.8333, 0.1818], ["C", 0.0, 0.0, 0.1818], ["C", 0.1667, 0.3333, 0.1818], ["C", 0.3333, 0.6667, 0.1818], ["C", 0.3333, 0.1667, 0.1818], ["C", 0.5, 0.5, 0.1818], ["C", 0.6667, 0.8333, 0.1818], ["C", 0.5, 1.0, 0.1818], ["C", 0.6667, 0.3333, 0.1818], ["C", 0.8333, 0.6667, 0.1818], ["C", 0.8333, 0.1667, 0.1818], ["Si", 1.0, 0.5, 0.2239], ["Si", 0.1667, 0.8333, 0.2239], ["Si", 0.0, 0.0, 0.2239], ["Si", 0.1667, 0.3333, 0.2239], ["Si", 0.3333, 0.6667, 0.2239], ["Si", 0.3333, 0.1667, 0.2239], ["Si", 0.5, 0.5, 0.2239], ["Si", 0.6667, 0.8333, 0.2239], ["Si", 0.5, 1.0, 0.2239], ["Si", 0.6667, 0.3333, 0.2239], ["Si", 0.8333, 0.6667, 0.2239], ["Si", 0.8333, 0.1667, 0.2239], ["C", 0.1667, 0.6667, 0.238], ["C", 0.3333, 0.0, 0.238], ["C", 0.1667, 0.1667, 0.238], ["C", 0.3333, 0.5, 0.238], ["C", 0.5, 0.8333, 0.238], ["C", 0.5, 0.3333, 0.238], ["C", 0.6667, 0.6667, 0.238], ["C", 0.8333, 0.0, 0.238], ["C", 0.6667, 0.1667, 0.238], ["C", 0.8333, 0.5, 0.238], ["C", 0.0, 0.8333, 0.238], ["C", 0.0, 0.3333, 0.238], ["H", 0.1667, 0.6667, 0.2618], ["H", 0.3333, 0.0, 0.2618], ["H", 0.1667, 0.1667, 0.2618], ["H", 0.3333, 0.5, 0.2618], ["H", 0.5, 0.8333, 0.2618], ["H", 0.5, 0.3333, 0.2618], ["H", 0.6667, 0.6667, 0.2618], ["H", 0.8333, 0.0, 0.2618], ["H", 0.6667, 0.1667, 0.2618], ["H", 0.8333, 0.5, 0.2618], ["H", 0.0, 0.8333, 0.2618], ["H", 0.0, 0.3333, 0.2618], ["N", 0.1291, 0.0826, 0.8891], ["Lu", 0.5251, 0.1808, 0.6757], ["O", 0.7749, 0.515, 0.8622], ["O", 0.945, 0.762, 0.9052], ["Y", 0.8271, 0.9456, 0.6697], ["O", 0.8708, 0.42, 0.9069], ["O", 0.5152, 0.2384, 0.8674], ["O", 0.0773, 0.3628, 0.7092], ["O", 0.5048, 0.0017, 0.6464], ["O", 0.0992, 0.8623, 0.8486], ["N", 0.6849, 0.3541, 0.6494], ["N", 0.6641, 0.9839, 0.8184], ["O", 0.7207, 0.6079, 0.7196], ["Y", 0.3748, 0.4715, 0.7976], ["Lu", 0.0929, 0.6657, 0.7882], ["Y", 0.013, 0.649, 0.8727], ["O", 0.5097, 0.199, 0.7601], ["O", 0.9438, 0.2653, 0.8587], ["Lu", 0.1363, 0.261, 0.8679], ["N", 0.4939, 0.8806, 0.7493], ["O", 0.2918, 0.1624, 0.8249], ["Lu", 0.2968, 0.6016, 0.8738], ["O", 0.1533, 0.0433, 0.7573], ["O", 0.0192, 0.0098, 0.6439], ["Lu", 0.0079, 0.1179, 0.7316], ["O", 0.3434, 0.985, 0.6986], ["Y", 0.5585, 0.4815, 0.8646], ["O", 0.8347, 0.6865, 0.9659], ["O", 0.2745, 0.8952, 0.7932], ["O", 0.8605, 0.2025, 0.9622], ["O", 0.8019, 0.9576, 0.8959], ["Lu", 0.1162, 0.9794, 0.8046], ["O", 0.3889, 0.7905, 0.8488], ["Y", 0.7884, 0.55, 0.9302], ["Lu", 0.2118, 0.542, 0.7361], ["N", 0.3493, 0.4324, 0.7491], ["O", 0.8242, 0.0794, 0.7052], ["Y", 0.7007, 0.0887, 0.7426], ["O", 0.3321, 0.4481, 0.848], ["Lu", 0.32, 0.9275, 0.7449], ["O", 0.5128, 0.0054, 0.9612], ["O", 0.7877, 0.8684, 0.7533], ["O", 0.1328, 0.7188, 0.7401], ["Lu", 0.0329, 0.4009, 0.9327], ["Y", 0.5053, 0.2028, 0.8108], ["O", 0.1857, 0.3615, 0.9628], ["Y", 0.3038, 0.4069, 0.6825], ["Lu", 0.924, 0.8952, 0.8704], ["O", 0.4591, 0.7102, 0.9056], ["Lu", 0.7521, 0.2859, 0.8708], ["O", 0.8606, 0.5185, 0.7667], ["O", 0.0103, 0.5633, 0.8288], ["O", 0.9975, 0.5206, 0.9642], ["O", 0.0047, 0.4953, 0.6476], ["Lu", 0.6718, 0.529, 0.6721], ["O", 0.1626, 0.6362, 0.9038], ["O", 0.3351, 0.655, 0.9645], ["Lu", 0.682, 0.4026, 0.7385], ["O", 0.9054, 0.1821, 0.7669], ["Y", 0.6133, 0.9003, 0.8672], ["O", 0.9807, 0.0109, 0.963], ["O", 0.7222, 0.2692, 0.7103], ["Y", 0.7404, 0.0028, 0.9366], ["Y", 0.4422, 0.8219, 0.8003], ["O", 0.2142, 0.4097, 0.9048], ["O", 0.3202, 0.9866, 0.9109], ["O", 0.8317, 0.6967, 0.6462], ["O", 0.49, 0.4976, 0.6468], ["O", 0.5536, 0.465, 0.9145], ["Lu", 0.553, 0.7051, 0.7393], ["O", 0.7368, 0.2929, 0.8199], ["O", 0.9597, 0.0301, 0.8248], ["O", 0.5639, 0.4307, 0.8112], ["O", 0.6464, 0.8155, 0.964], ["O", 0.2428, 0.5894, 0.7859], ["Y", 0.3287, 0.8062, 0.9326], ["O", 0.1617, 0.3394, 0.6456], ["Lu", 0.3973, 0.5152, 0.9371], ["Y", 0.3601, 0.7981, 0.6713], ["O", 0.1771, 0.8371, 0.9633], ["O", 0.9265, 0.7637, 0.7932], ["O", 0.6329, 0.8174, 0.6454], ["O", 0.6648, 0.3456, 0.9622], ["O", 0.1826, 0.8334, 0.647], ["Lu", 0.3427, 0.238, 0.7378], ["O", 0.5035, 0.343, 0.7022], ["O", 0.3407, 0.1627, 0.647], ["O", 0.8373, 0.1487, 0.646], ["N", 0.3786, 0.6407, 0.7017], ["Lu", 0.907, 0.3178, 0.678], ["O", 0.5445, 0.6863, 0.7882], ["O", 0.6371, 0.0915, 0.9013], ["O", 0.9689, 0.9104, 0.7038], ["Lu", 0.7598, 0.8413, 0.8039], ["Y", 0.1128, 0.9689, 0.9329], ["Lu", 0.7997, 0.5198, 0.8134], ["O", 0.6966, 0.7424, 0.8492], ["Lu", 0.2855, 0.0482, 0.8678], ["O", 0.1982, 0.1839, 0.7021], ["Y", 0.5112, 0.182, 0.9291], ["Lu", 0.1612, 0.9937, 0.6758], ["O", 0.3323, 0.1614, 0.9611], ["Lu", 0.8668, 0.1822, 0.8139], ["Lu", 0.914, 0.7669, 0.7416]]}, "structure_after_r2scan": {"lattice_angstrom": [[9.228, 5.328, 0.0], [-9.228, 5.328, 0.0], [0.0, 0.0, 44.972]], "sites_fractional": [["Si", 0.9977, 0.4952, 0.6119], ["Si", 0.1682, 0.8329, 0.6103], ["Si", 0.0033, 0.0003, 0.6078], ["Si", 0.1619, 0.3302, 0.6101], ["Si", 0.3322, 0.6633, 0.6006], ["Si", 0.3349, 0.1662, 0.6104], ["Si", 0.5001, 0.4973, 0.6102], ["Si", 0.6579, 0.8239, 0.6092], ["Si", 0.5, 0.0007, 0.6101], ["Si", 0.673, 0.3354, 0.612], ["Si", 0.8349, 0.6713, 0.6099], ["Si", 0.8324, 0.16, 0.6096], ["C", 0.1644, 0.6635, 0.5962], ["C", 0.3336, 0.9991, 0.5958], ["C", 0.1693, 0.1682, 0.5953], ["C", 0.3328, 0.4965, 0.5955], ["C", 0.4976, 0.8333, 0.5947], ["C", 0.502, 0.3321, 0.5965], ["C", 0.6641, 0.6629, 0.5951], ["C", 0.8302, 0.9931, 0.5955], ["C", 0.6675, 0.1652, 0.5964], ["C", 0.8363, 0.5029, 0.5965], ["C", 0.0033, 0.8332, 0.5952], ["C", 0.997, 0.3301, 0.5957], ["Si", 0.1652, 0.666, 0.5529], ["Si", 0.3333, 0.0006, 0.5539], ["Si", 0.1672, 0.167, 0.5536], ["Si", 0.3334, 0.4985, 0.5526], ["Si", 0.5002, 0.8342, 0.5523], ["Si", 0.5011, 0.3332, 0.5543], ["Si", 0.6666, 0.6655, 0.5535], ["Si", 0.8328, 0.9985, 0.5536], ["Si", 0.6667, 0.1671, 0.5542], ["Si", 0.8334, 0.4999, 0.5544], ["Si", 0.0008, 0.8333, 0.5535], ["Si", 0.9985, 0.3322, 0.5539], ["C", 0.1667, 0.5, 0.5395], ["C", 0.3333, 0.8333, 0.5395], ["C", 0.1667, 1.0, 0.5395], ["C", 0.3333, 0.3333, 0.5395], ["C", 0.5, 0.6667, 0.5395], ["C", 0.5, 0.1667, 0.5395], ["C", 0.6667, 0.5, 0.5395], ["C", 0.8333, 0.8333, 0.5395], ["C", 0.6667, 1.0, 0.5395], ["C", 0.8333, 0.3333, 0.5395], ["C", 0.0, 0.6667, 0.5395], ["C", 0.0, 0.1667, 0.5395], ["Si", 0.1667, 0.5, 0.4974], ["Si", 0.3333, 0.8333, 0.4974], ["Si", 0.1667, 1.0, 0.4974], ["Si", 0.3333, 0.3333, 0.4974], ["Si", 0.5, 0.6667, 0.4974], ["Si", 0.5, 0.1667, 0.4974], ["Si", 0.6667, 0.5, 0.4974], ["Si", 0.8333, 0.8333, 0.4974], ["Si", 0.6667, 1.0, 0.4974], ["Si", 0.8333, 0.3333, 0.4974], ["Si", 0.0, 0.6667, 0.4974], ["Si", 0.0, 0.1667, 0.4974], ["C", 0.1667, 0.6667, 0.4834], ["C", 0.3333, 0.0, 0.4834], ["C", 0.1667, 0.1667, 0.4834], ["C", 0.3333, 0.5, 0.4834], ["C", 0.5, 0.8333, 0.4834], ["C", 0.5, 0.3333, 0.4834], ["C", 0.6667, 0.6667, 0.4834], ["C", 0.8333, 0.0, 0.4834], ["C", 0.6667, 0.1667, 0.4834], ["C", 0.8333, 0.5, 0.4834], ["C", 0.0, 0.8333, 0.4834], ["C", 0.0, 0.3333, 0.4834], ["Si", 0.1667, 0.6667, 0.4414], ["Si", 0.3333, 0.0, 0.4414], ["Si", 0.1667, 0.1667, 0.4414], ["Si", 0.3333, 0.5, 0.4414], ["Si", 0.5, 0.8333, 0.4414], ["Si", 0.5, 0.3333, 0.4414], ["Si", 0.6667, 0.6667, 0.4414], ["Si", 0.8333, 0.0, 0.4414], ["Si", 0.6667, 0.1667, 0.4414], ["Si", 0.8333, 0.5, 0.4414], ["Si", 0.0, 0.8333, 0.4414], ["Si", 0.0, 0.3333, 0.4414], ["C", 1.0, 0.5, 0.4275], ["C", 0.1667, 0.8333, 0.4275], ["C", 0.0, 0.0, 0.4275], ["C", 0.1667, 0.3333, 0.4275], ["C", 0.3333, 0.6667, 0.4275], ["C", 0.3333, 0.1667, 0.4275], ["C", 0.5, 0.5, 0.4275], ["C", 0.6667, 0.8333, 0.4275], ["C", 0.5, 1.0, 0.4275], ["C", 0.6667, 0.3333, 0.4275], ["C", 0.8333, 0.6667, 0.4275], ["C", 0.8333, 0.1667, 0.4275], ["Si", 1.0, 0.5, 0.3854], ["Si", 0.1667, 0.8333, 0.3854], ["Si", 0.0, 0.0, 0.3854], ["Si", 0.1667, 0.3333, 0.3854], ["Si", 0.3333, 0.6667, 0.3854], ["Si", 0.3333, 0.1667, 0.3854], ["Si", 0.5, 0.5, 0.3854], ["Si", 0.6667, 0.8333, 0.3854], ["Si", 0.5, 1.0, 0.3854], ["Si", 0.6667, 0.3333, 0.3854], ["Si", 0.8333, 0.6667, 0.3854], ["Si", 0.8333, 0.1667, 0.3854], ["C", 0.1667, 0.6667, 0.3714], ["C", 0.3333, 0.0, 0.3714], ["C", 0.1667, 0.1667, 0.3714], ["C", 0.3333, 0.5, 0.3714], ["C", 0.5, 0.8333, 0.3714], ["C", 0.5, 0.3333, 0.3714], ["C", 0.6667, 0.6667, 0.3714], ["C", 0.8333, 0.0, 0.3714], ["C", 0.6667, 0.1667, 0.3714], ["C", 0.8333, 0.5, 0.3714], ["C", 0.0, 0.8333, 0.3714], ["C", 0.0, 0.3333, 0.3714], ["H", 0.1667, 0.6667, 0.3476], ["H", 0.3333, 0.0, 0.3476], ["H", 0.1667, 0.1667, 0.3476], ["H", 0.3333, 0.5, 0.3476], ["H", 0.5, 0.8333, 0.3476], ["H", 0.5, 0.3333, 0.3476], ["H", 0.6667, 0.6667, 0.3476], ["H", 0.8333, 0.0, 0.3476], ["H", 0.6667, 0.1667, 0.3476], ["H", 0.8333, 0.5, 0.3476], ["H", 0.0, 0.8333, 0.3476], ["H", 0.0, 0.3333, 0.3476], ["Si", 0.9995, 0.5046, 0.9998], ["Si", 0.1672, 0.8328, 0.9997], ["Si", 0.994, 0.0018, 0.999], ["Si", 0.1665, 0.3343, 0.9988], ["Si", 0.3338, 0.6657, 0.0002], ["Si", 0.3279, 0.1631, 0.9978], ["Si", 0.5018, 0.5006, 0.009], ["Si", 0.6616, 0.8307, 0.9998], ["Si", 0.5005, 0.0003, 0.9983], ["Si", 0.6676, 0.3358, 0.9985], ["Si", 0.8362, 0.6705, 0.0005], ["Si", 0.8381, 0.1747, 0.9987], ["C", 0.1679, 0.6672, 0.0141], ["C", 0.3346, 0.0014, 0.0131], ["C", 0.1651, 0.1674, 0.0129], ["C", 0.3334, 0.4995, 0.0145], ["C", 0.4977, 0.8338, 0.0139], ["C", 0.4977, 0.3306, 0.0132], ["C", 0.6679, 0.6684, 0.015], ["C", 0.8289, 0.0015, 0.0134], ["C", 0.6673, 0.1688, 0.0124], ["C", 0.8316, 0.5009, 0.014], ["C", 0.0018, 0.8373, 0.0138], ["C", 0.0026, 0.3376, 0.0137], ["Si", 0.167, 0.6672, 0.0558], ["Si", 0.3333, 0.9999, 0.0552], ["Si", 0.1658, 0.166, 0.0551], ["Si", 0.3325, 0.4997, 0.057], ["Si", 0.4994, 0.8343, 0.0557], ["Si", 0.4994, 0.3317, 0.0564], ["Si", 0.6676, 0.6677, 0.0571], ["Si", 0.8323, 0.0008, 0.0554], ["Si", 0.6672, 0.1669, 0.055], ["Si", 0.8333, 0.4997, 0.0557], ["Si", 0.001, 0.8343, 0.0556], ["Si", 0.0001, 0.3334, 0.0555], ["C", 0.1667, 0.5, 0.0699], ["C", 0.3333, 0.8333, 0.0699], ["C", 0.1667, 1.0, 0.0699], ["C", 0.3333, 0.3333, 0.0699], ["C", 0.5, 0.6667, 0.0699], ["C", 0.5, 0.1667, 0.0699], ["C", 0.6667, 0.5, 0.0699], ["C", 0.8333, 0.8333, 0.0699], ["C", 0.6667, 1.0, 0.0699], ["C", 0.8333, 0.3333, 0.0699], ["C", 0.0, 0.6667, 0.0699], ["C", 0.0, 0.1667, 0.0699], ["Si", 0.1667, 0.5, 0.112], ["Si", 0.3333, 0.8333, 0.112], ["Si", 0.1667, 1.0, 0.112], ["Si", 0.3333, 0.3333, 0.112], ["Si", 0.5, 0.6667, 0.112], ["Si", 0.5, 0.1667, 0.112], ["Si", 0.6667, 0.5, 0.112], ["Si", 0.8333, 0.8333, 0.112], ["Si", 0.6667, 1.0, 0.112], ["Si", 0.8333, 0.3333, 0.112], ["Si", 0.0, 0.6667, 0.112], ["Si", 0.0, 0.1667, 0.112], ["C", 0.1667, 0.6667, 0.126], ["C", 0.3333, 0.0, 0.126], ["C", 0.1667, 0.1667, 0.126], ["C", 0.3333, 0.5, 0.126], ["C", 0.5, 0.8333, 0.126], ["C", 0.5, 0.3333, 0.126], ["C", 0.6667, 0.6667, 0.126], ["C", 0.8333, 0.0, 0.126], ["C", 0.6667, 0.1667, 0.126], ["C", 0.8333, 0.5, 0.126], ["C", 0.0, 0.8333, 0.126], ["C", 0.0, 0.3333, 0.126], ["Si", 0.1667, 0.6667, 0.168], ["Si", 0.3333, 0.0, 0.168], ["Si", 0.1667, 0.1667, 0.168], ["Si", 0.3333, 0.5, 0.168], ["Si", 0.5, 0.8333, 0.168], ["Si", 0.5, 0.3333, 0.168], ["Si", 0.6667, 0.6667, 0.168], ["Si", 0.8333, 0.0, 0.168], ["Si", 0.6667, 0.1667, 0.168], ["Si", 0.8333, 0.5, 0.168], ["Si", 0.0, 0.8333, 0.168], ["Si", 0.0, 0.3333, 0.168], ["C", 1.0, 0.5, 0.1818], ["C", 0.1667, 0.8333, 0.1818], ["C", 0.0, 0.0, 0.1818], ["C", 0.1667, 0.3333, 0.1818], ["C", 0.3333, 0.6667, 0.1818], ["C", 0.3333, 0.1667, 0.1818], ["C", 0.5, 0.5, 0.1818], ["C", 0.6667, 0.8333, 0.1818], ["C", 0.5, 1.0, 0.1818], ["C", 0.6667, 0.3333, 0.1818], ["C", 0.8333, 0.6667, 0.1818], ["C", 0.8333, 0.1667, 0.1818], ["Si", 1.0, 0.5, 0.2239], ["Si", 0.1667, 0.8333, 0.2239], ["Si", 0.0, 0.0, 0.2239], ["Si", 0.1667, 0.3333, 0.2239], ["Si", 0.3333, 0.6667, 0.2239], ["Si", 0.3333, 0.1667, 0.2239], ["Si", 0.5, 0.5, 0.2239], ["Si", 0.6667, 0.8333, 0.2239], ["Si", 0.5, 1.0, 0.2239], ["Si", 0.6667, 0.3333, 0.2239], ["Si", 0.8333, 0.6667, 0.2239], ["Si", 0.8333, 0.1667, 0.2239], ["C", 0.1667, 0.6667, 0.238], ["C", 0.3333, 0.0, 0.238], ["C", 0.1667, 0.1667, 0.238], ["C", 0.3333, 0.5, 0.238], ["C", 0.5, 0.8333, 0.238], ["C", 0.5, 0.3333, 0.238], ["C", 0.6667, 0.6667, 0.238], ["C", 0.8333, 0.0, 0.238], ["C", 0.6667, 0.1667, 0.238], ["C", 0.8333, 0.5, 0.238], ["C", 0.0, 0.8333, 0.238], ["C", 0.0, 0.3333, 0.238], ["H", 0.1667, 0.6667, 0.2618], ["H", 0.3333, 0.0, 0.2618], ["H", 0.1667, 0.1667, 0.2618], ["H", 0.3333, 0.5, 0.2618], ["H", 0.5, 0.8333, 0.2618], ["H", 0.5, 0.3333, 0.2618], ["H", 0.6667, 0.6667, 0.2618], ["H", 0.8333, 0.0, 0.2618], ["H", 0.6667, 0.1667, 0.2618], ["H", 0.8333, 0.5, 0.2618], ["H", 0.0, 0.8333, 0.2618], ["H", 0.0, 0.3333, 0.2618], ["N", 0.1091, 0.0603, 0.8893], ["Lu", 0.5163, 0.1725, 0.6761], ["O", 0.7553, 0.4921, 0.8627], ["O", 0.924, 0.7406, 0.9049], ["Y", 0.8174, 0.9372, 0.6699], ["O", 0.8467, 0.3965, 0.9079], ["O", 0.4949, 0.2191, 0.8682], ["O", 0.0535, 0.3423, 0.71], ["O", 0.4951, 0.9908, 0.6467], ["O", 0.0769, 0.8394, 0.8484], ["N", 0.6863, 0.3408, 0.6499], ["N", 0.6449, 0.9567, 0.8186], ["O", 0.7568, 0.5852, 0.7159], ["Y", 0.3518, 0.4524, 0.7973], ["Lu", 0.0729, 0.644, 0.7883], ["Y", 0.9923, 0.6284, 0.8729], ["O", 0.4943, 0.182, 0.7604], ["O", 0.9209, 0.237, 0.8594], ["Lu", 0.1182, 0.2354, 0.8662], ["N", 0.4746, 0.8661, 0.75], ["O", 0.2684, 0.1442, 0.8264], ["Lu", 0.2693, 0.5807, 0.8721], ["O", 0.1404, 0.0319, 0.757], ["O", 0.0115, 0.0045, 0.6439], ["Lu", 0.003, 0.122, 0.7301], ["O", 0.3319, 0.9759, 0.6991], ["Y", 0.5395, 0.4625, 0.8643], ["O", 0.8319, 0.6798, 0.9653], ["O", 0.2574, 0.8813, 0.794], ["O", 0.8535, 0.1937, 0.962], ["O", 0.7778, 0.9287, 0.8968], ["Lu", 0.0974, 0.9598, 0.8046], ["O", 0.3659, 0.7774, 0.8496], ["Y", 0.7693, 0.5335, 0.9304], ["Lu", 0.1905, 0.5259, 0.7353], ["N", 0.3344, 0.4238, 0.7478], ["O", 0.8055, 0.0584, 0.7064], ["Y", 0.6854, 0.0716, 0.7437], ["O", 0.315, 0.4318, 0.8476], ["Lu", 0.3046, 0.9191, 0.7463], ["O", 0.5051, 0.997, 0.9611], ["O", 0.7521, 0.8232, 0.7524], ["O", 0.1154, 0.7096, 0.7402], ["Lu", 0.0155, 0.386, 0.9326], ["Y", 0.4822, 0.1839, 0.8114], ["O", 0.1802, 0.3562, 0.9629], ["Y", 0.3086, 0.4051, 0.682], ["Lu", 0.9023, 0.8742, 0.87], ["O", 0.4358, 0.6836, 0.9036], ["Lu", 0.7308, 0.2618, 0.8713], ["O", 0.8507, 0.4779, 0.7695], ["O", 0.9955, 0.5418, 0.8297], ["O", 0.9947, 0.5135, 0.964], ["O", 0.0054, 0.4933, 0.6478], ["Lu", 0.6783, 0.5195, 0.6715], ["O", 0.142, 0.6158, 0.9046], ["O", 0.337, 0.6484, 0.9641], ["Lu", 0.6801, 0.3859, 0.7386], ["O", 0.8894, 0.1539, 0.7677], ["Y", 0.5922, 0.8748, 0.8679], ["O", 0.98, 0.0067, 0.9633], ["O", 0.7058, 0.2465, 0.7099], ["Y", 0.7256, 0.9947, 0.9363], ["Y", 0.4215, 0.8047, 0.8014], ["O", 0.1917, 0.3886, 0.9034], ["O", 0.3026, 0.9694, 0.9116], ["O", 0.8298, 0.6915, 0.6457], ["O", 0.493, 0.4948, 0.6467], ["O", 0.5333, 0.4461, 0.9155], ["Lu", 0.5247, 0.6931, 0.7408], ["O", 0.7123, 0.2653, 0.8211], ["O", 0.9382, 0.0057, 0.8251], ["O", 0.5457, 0.4122, 0.8118], ["O", 0.646, 0.812, 0.9643], ["O", 0.2241, 0.5701, 0.7854], ["Y", 0.3142, 0.7908, 0.9323], ["O", 0.1647, 0.3396, 0.6456], ["Lu", 0.3707, 0.4938, 0.9336], ["Y", 0.342, 0.7983, 0.6745], ["O", 0.1723, 0.8289, 0.9635], ["O", 0.9103, 0.7412, 0.7921], ["O", 0.6274, 0.811, 0.6447], ["O", 0.6547, 0.337, 0.9623], ["O", 0.1769, 0.8282, 0.6467], ["Lu", 0.3349, 0.2313, 0.7377], ["O", 0.4991, 0.339, 0.7023], ["O", 0.3362, 0.1584, 0.647], ["O", 0.8347, 0.1432, 0.6459], ["N", 0.356, 0.6291, 0.7003], ["Lu", 0.8908, 0.311, 0.677], ["O", 0.5184, 0.6666, 0.7893], ["O", 0.6151, 0.0663, 0.9007], ["O", 0.9625, 0.9098, 0.7036], ["Lu", 0.7379, 0.8133, 0.8034], ["Y", 0.0862, 0.9392, 0.9328], ["Lu", 0.7809, 0.493, 0.814], ["O", 0.6777, 0.7172, 0.8489], ["Lu", 0.2648, 0.0238, 0.8682], ["O", 0.1947, 0.1806, 0.7013], ["Y", 0.4928, 0.1682, 0.9293], ["Lu", 0.1532, 0.9913, 0.6755], ["O", 0.3291, 0.1593, 0.9615], ["Lu", 0.844, 0.1541, 0.8146], ["Lu", 0.9118, 0.7634, 0.7402]]}, "definitions": "The barrier for holes is the channel's valence edge less the insulator's, and that for electrons is the insulator's conduction edge less the channel's. By our own rule, the glass's valence edge passes over one filled level for every 20 anions, which in oxides usually puts it 0.2 to 0.7 eV under the highest, and with nitrogen can put it further. Its conduction edge passes over up to as many empty levels that are spread over fewer than ten atoms.", "run_times": ["r²SCAN and HSE06 on the channel's crystal (8 atoms): 8 s on 16 vCPUs (Intel Xeon).", "melt, quench and vibrations of the glass with PET-MAD, 6 runs (97 atoms): 1,610 to 1,893 s each on 4 vCPUs (AMD EPYC).", "r²SCAN relaxation of the glass in the DFT code, 6 runs (97 atoms): 231 to 639 s each on 16 vCPUs (AMD EPYC, Intel Xeon).", "levels of the glass in the DFT code, once with HSE06 and twice with dielectric-dependent PBE0, 6 runs (97 atoms): 412 to 849 s each on 16 vCPUs (AMD EPYC, Intel Xeon).", "melt and quench of the insulator on the channel with PET-MAD, 10 runs (272 atoms): 753 to 1,747 s each on 16 vCPUs (AMD EPYC, Intel Xeon).", "r²SCAN relaxation of the stack in the DFT code, 10 runs (368 atoms): 267 to 894 s each on 16 vCPUs (AMD EPYC, Intel Xeon)."]}